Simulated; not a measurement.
{"formula": "Ca5Pb3", "space_group": "P6_3/mcm", "property": "electric field gradients and quadrupole couplings", "method": {"name": "r²SCAN", "program": "dft", "known_error": "In our tests on 74 crystals, 83 quadrupole couplings of various elements lay typically 10% from the measured ones, and within 25% four times in five, though small ones can be far off."}, "notes": ["The gradients are for atoms at rest. Vzz is the tensor's principal value of largest size. A coupling is the size of eQVzz/h, for the isotope's tabulated quadrupole moment Q (Stone, IAEA, INDC(NDS)-0833, 2021). A site's number counts its element's sites in the structure's order.", "Spin–orbit coupling is left out, which can move the gradients at and beside Pb. In our tests it moved some heavy elements' by next to nothing, and Bi's in Bi₂Se₃ by over half.", "We haven't compared a gradient at Pb with measurement, so the known error doesn't cover it.", "The remaining notes are on the crystal's structure and ground state.", "A real form can lie above another if it is made at high pressure or temperature. DFT can also misrank two forms, as r²SCAN puts rutile above anatase, and hcp Co above bcc."], "caution": "Some of these results are doubtful; see the notes after them.", "values": {"sites": {"Ca1": {"Vzz_1e21_V_per_m2": 0.28, "asymmetry": 0.0, "Vzz_axis": "along c (towards a neighbouring Ca)", "isotope": "43Ca", "quadrupole_coupling_size_MHz": 0.272, "highest_NQR_line_MHz": 0.058}, "Ca2": {"Vzz_1e21_V_per_m2": -2.41, "asymmetry": 0.1, "Vzz_axis": "at right angles to c", "isotope": "43Ca", "quadrupole_coupling_size_MHz": 2.38, "highest_NQR_line_MHz": 0.51}, "Pb": {"Vzz_1e21_V_per_m2": 44.8, "asymmetry": 0.64}}}, "structure": {"cell": {"a": 9.417, "c": 6.907}, "sites": [["Ca", "4d", "1/3", "2/3", 0], ["Ca", "6g", 0.2715, 0, 0.25], ["Pb", "6g", 0.6159, 0, 0.25]], "relaxed_in": "r²SCAN", "starting_structure": "a calculated one from the Materials Project"}, "ground_state": {"method": "r²SCAN", "program": "dft", "energy_above_hull_meV_per_atom": 25, "magnetic_order": "none"}, "notes_on_the_results": {"notes": ["At Ca1, a coarser mesh of k-points changes the gradient by 8%.", "At Pb, a coarser mesh of k-points may change the gradient by up to a quarter, or by 0.04 × 10²¹ V/m² where it is small.", "The remaining notes are on the crystal's structure and ground state.", "Another structure of this formula, one built by analogy with a form of Ca₅Sn₃, in space group I4/mcm, lies 10 meV per atom below the crystal."]}, "run_times": {"this_property": ["r²SCAN single point with electric field gradients (16 atoms, 441 k-points): 15 s on 16 vCPUs (AMD EPYC).", "r²SCAN single point with electric field gradients (16 atoms, 189 k-points): 35 s on 4 vCPUs (AMD EPYC).", "Together these used 6.3 vCPU-minutes."]}}